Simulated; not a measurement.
{"material": "amorphous SiO₂/largely crystalline HfO₂ with an oxide layer of 75% Sr and 25% Ta", "family": "dipole layers between amorphous silica and largely crystalline hafnia", "design": {"dopant": "Sr", "codopant": "Ta", "share": 25}, "added_cations_1e14_per_cm2": {"Sr": 5.44, "Ta": 1.81}, "method": "Learned potentials made this structure. NEP89 quenched the two films, and PET-MAD relaxed them, and then, with every mass set to 25 u, melted the middle of the stack at 5000 K, held it at 3200 K for 4.5 ps, cooled it to 1400 K in 9 ps and then to 100 K, and relaxed it. r²SCAN at 500 eV (PAW, Γ point, dipole correction) then relaxed it for up to 12 steps, towards 0.12 eV/Å. Atoms tagged 0 stayed where the potentials put them, and those tagged 2 moved as one body. The undoped stacks' and crystalline oxides' values were calculated beforehand in the DFT code, with the same PAW files. A threshold shift is the vacuum step of a blank, which is the same stack with a layer of HfO₂, less this stack's.", "check_against_measurements": "This method missed its check: for six elements, differences between mean shifts were 0.32 V off, where 0.25 was allowed and predicting no change gives 0.44. That supports a large change's direction, and not its size. The other quantities are unchecked. Measured with Sr alone, in other stacks: the most negative of five caps of unknown dose (Kirsch et al., Applied Physics Letters, 2008), whose shifts were 0.25 to 0.6 V in size (Sivasubramani et al., VLSI Symposium 2007).", "limits": "There is no silicon channel, gate metal or fixed charge, and the layer was put at the interface by hand. The potentials have no explicit long-range electrostatics. PET-MAD's energies favour large dipoles more than r²SCAN's do, so it probably exaggerates differences between layers. The slab's free faces can set its gap. The melt's height is fixed by an assumed volume for each oxide, which the added thickness mostly repeats.", "note": "This is one small glass. Its step scatters from glass to glass by 0.6 to 1.2 V, depending on the layer, so only the mean of many is a prediction. A state's shares are as the DFT code divides it among the atoms, and another division would give other shares.", "zero_of_the_shifts": "The blank only adds HfO₂ to HfO₂, which should shift nothing, yet its vacuum step lies 0.26 ± 0.05 V from that of the stack with no layer, for an unknown cause. So the zero of these shifts is unsure by about that much, and those from the blank were mostly more negative than the measured ones.", "threshold_shift_of_all_cells_V": {"mean": -0.908, "standard_error": 0.078, "cells": 128, "mean_from_the_stack_with_no_layer": -0.643}, "r2SCAN": {"vacuum_step_hafnia_less_silica_eV": -1.7, "slab_gap_eV": 3.759, "highest_filled_state_shares": {"O": 0.94, "Si": 0.04, "Hf": 0.0, "Sr": 0.01, "Ta": 0.0}, "lowest_empty_state_shares": {"O": 0.39, "Si": 0.0, "Hf": 0.61, "Sr": 0.0, "Ta": 0.0}, "threshold_shift_V": 0.966, "largest_force_left_eV_per_angstrom": 0.085, "dopants": {"Sr": {"effective_coordination_number": 5.09, "oxygen_bond_angstrom": 2.518, "share_of_its_oxygens_on_Si": 0.52, "share_of_its_oxygens_on_Hf": 0.52}, "Ta": {"effective_coordination_number": 4.43, "oxygen_bond_angstrom": 1.908, "share_of_its_oxygens_on_Si": 0.5, "share_of_its_oxygens_on_Hf": 0.3}}, "Si_O_Si_bridges": 42, "oxygens_on_one_Si": 13, "O_O_bonds": 0}, "structure_from_the_learned_potentials": {"cell_angstrom": [10.5, 10.5, 29.0], "elements": "O O Si O O O O O O O Si O O O Si Si O O Si Si O O Si Si O O Si O Si Si O Si Si Si Si Si O Si Si O Si O Si O O O O O Si O O O O O O Si O O O O O O O Si O O Si O O O O O O Hf Hf Hf O O O Hf O O O O O Hf O O O Hf Hf Hf O O O Hf O O O O O Hf O O O O O O O Hf O O O O Hf O Hf O O Hf Hf O O O Hf O O O O O Hf O Hf Hf Hf Hf O Hf O O O Hf O Hf O O Sr Sr Ta O O O O O Sr O Ta Sr Sr O Sr O O", "tags": "1010001011010010111101101000001110001111111110101111000010000010000101112211222121112211111212222121121221212212111112122111222222211112111222211111111111111111111", "positions_angstrom": [[8.811, 9.006, 9.92], [10.096, 2.97, 5.95], [1.327, 0.209, 12.335], [10.276, 7.886, 8.073], [8.275, 9.634, 7.429], [0.673, 5.413, 7.191], [1.151, 6.259, 9.662], [6.567, 9.819, 5.284], [2.362, 9.793, 11.461], [1.447, 1.846, 12.106], [7.968, 6.648, 6.299], [8.156, 1.556, 14.746], [10.433, 0.871, 7.494], [6.603, 4.826, 8.291], [5.196, 9.329, 13.111], [10.237, 1.318, 5.939], [4.168, 3.161, 11.087], [9.937, 3.206, 11.126], [8.413, 0.152, 15.578], [2.074, 5.117, 10.409], [8.426, 7.992, 5.443], [0.23, 3.454, 13.833], [4.54, 4.722, 11.477], [3.906, 7.888, 7.849], [4.947, 9.26, 11.508], [9.047, 0.356, 5.315], [1.273, 0.52, 8.325], [5.052, 3.951, 6.469], [8.095, 9.594, 5.817], [8.754, 8.41, 8.381], [5.985, 5.041, 10.879], [3.755, 9.791, 10.564], [3.325, 2.384, 9.765], [2.573, 0.771, 5.785], [4.541, 2.48, 6.92], [5.128, 10.182, 5.95], [4.033, 0.868, 10.332], [0.59, 3.265, 12.295], [9.834, 10.293, 10.228], [6.237, 8.178, 13.437], [7.189, 4.853, 9.807], [9.143, 1.193, 9.79], [7.619, 3.026, 15.219], [1.304, 4.69, 11.796], [6.078, 6.09, 15.353], [2.347, 10.496, 7.221], [7.045, 3.726, 13.861], [4.578, 6.407, 7.7], [9.177, 2.848, 9.75], [2.431, 3.871, 9.504], [3.459, 5.798, 10.937], [7.614, 3.234, 10.025], [7.896, 7.128, 7.868], [5.435, 1.147, 6.632], [3.135, 2.264, 6.124], [9.962, 4.317, 6.912], [3.686, 4.159, 15.649], [4.354, 2.448, 8.526], [2.32, 7.533, 7.61], [6.473, 6.124, 5.941], [8.878, 5.3, 6.188], [1.109, 0.936, 5.104], [3.823, 8.753, 9.274], [0.96, 6.769, 8.085], [9.624, 3.639, 8.359], [4.681, 8.892, 6.835], [5.628, 5.337, 7.092], [1.903, 1.628, 9.259], [3.78, 10.468, 5.026], [10.308, 10.245, 11.781], [6.129, 2.994, 15.957], [0.651, 9.938, 9.361], [5.746, 5.635, 21.964], [7.001, 2.133, 23.545], [8.635, 4.011, 18.378], [5.606, 2.098, 19.793], [8.469, 5.637, 22.15], [5.747, 2.134, 21.963], [5.709, 0.384, 23.92], [3.68, 7.462, 18.224], [5.707, 7.39, 23.919], [1.764, 0.498, 20.092], [4.482, 0.351, 20.341], [10.128, 5.478, 18.117], [0.454, 3.886, 23.911], [9.585, 7.385, 22.438], [10.03, 9.087, 18.278], [10.148, 7.344, 20.244], [6.815, 3.564, 19.081], [3.012, 0.337, 18.469], [8.665, 0.159, 18.38], [7.003, 9.132, 23.545], [6.987, 0.642, 19.563], [3.221, 2.136, 22.159], [5.749, 9.13, 21.962], [9.583, 3.885, 22.437], [0.455, 0.385, 23.912], [7.587, 8.721, 18.983], [8.471, 9.134, 22.151], [4.62, 3.898, 20.325], [3.175, 7.676, 16.353], [4.333, 7.388, 22.449], [8.848, 6.501, 13.646], [8.15, 7.383, 23.968], [2.895, 3.885, 23.971], [7.724, 5.881, 19.141], [5.707, 3.888, 23.92], [1.725, 3.747, 19.936], [8.148, 3.885, 23.964], [1.746, 9.134, 23.545], [9.682, 3.931, 20.258], [0.453, 7.385, 23.912], [1.047, 7.735, 14.673], [8.632, 3.782, 16.265], [5.861, 5.476, 19.769], [5.563, 0.341, 13.554], [0.571, 2.134, 19.74], [0.497, 5.629, 21.955], [8.599, 7.104, 16.456], [1.747, 5.633, 23.544], [7.002, 5.635, 23.545], [4.925, 7.43, 20.191], [4.736, 9.346, 18.163], [1.674, 1.893, 17.995], [9.584, 0.386, 22.439], [3.219, 9.138, 22.159], [2.894, 0.386, 23.974], [3.219, 5.637, 22.158], [0.494, 2.133, 21.957], [8.15, 0.384, 23.967], [4.335, 0.386, 22.45], [9.754, 0.295, 20.27], [8.916, 7.324, 18.343], [0.656, 9.229, 19.918], [5.872, 9.332, 19.8], [4.335, 3.888, 22.448], [4.89, 5.813, 18.129], [7.589, 7.458, 14.694], [2.273, 6.212, 18.922], [0.496, 9.13, 21.957], [8.467, 2.134, 22.151], [1.748, 2.135, 23.543], [2.893, 7.385, 23.972], [0.733, 5.458, 19.868], [9.385, 2.128, 18.465], [1.466, 10.431, 13.916], [9.769, 6.929, 11.553], [3.246, 3.961, 18.012], [5.301, 4.517, 14.856], [8.313, 9.362, 14.679], [8.41, 5.782, 10.141], [2.324, 8.878, 18.919], [9.734, 0.36, 16.474], [7.308, 0.135, 16.81], [0.938, 1.714, 15.584], [3.813, 8.934, 13.929], [2.375, 8.882, 15.112], [6.253, 2.029, 11.974], [5.152, 0.675, 15.964], [4.459, 1.784, 18.182], [10.388, 5.634, 15.241], [4.635, 4.696, 13.079], [2.655, 10.398, 16.418]]}, "structure_after_r2SCAN": {"cell_angstrom": [10.5, 10.5, 29.0], "elements": "O O Si O O O O O O O Si O O O Si Si O O Si Si O O Si Si O O Si O Si Si O Si Si Si Si Si O Si Si O Si O Si O O O O O Si O O O O O O Si O O O O O O O Si O O Si O O O O O O Hf Hf Hf O O O Hf O O O O O Hf O O O Hf Hf Hf O O O Hf O O O O O Hf O O O O O O O Hf O O O O Hf O Hf O O Hf Hf O O O Hf O O O O O Hf O Hf Hf Hf Hf O Hf O O O Hf O Hf O O Sr Sr Ta O O O O O Sr O Ta Sr Sr O Sr O O", "tags": "1010001011010010111101101000001110001111111110101111000010000010000101112211222121112211111212222121121221212212111112122111222222211112111222211111111111111111111", "positions_angstrom": [[8.77, 9.01, 9.916], [10.096, 2.97, 5.95], [1.308, 0.181, 12.233], [10.276, 7.886, 8.073], [8.275, 9.634, 7.429], [0.673, 5.413, 7.191], [1.158, 6.24, 9.658], [6.567, 9.819, 5.284], [2.34, 9.76, 11.374], [1.517, 1.805, 12.049], [7.968, 6.648, 6.299], [8.198, 1.164, 14.458], [10.433, 0.871, 7.494], [6.603, 4.826, 8.291], [5.175, 9.05, 13.016], [10.237, 1.318, 5.939], [4.231, 3.148, 11.047], [9.978, 3.114, 11.063], [8.26, -0.314, 15.223], [2.066, 5.092, 10.412], [8.426, 7.992, 5.443], [0.191, 3.294, 13.762], [4.578, 4.715, 11.448], [3.906, 7.888, 7.849], [4.917, 9.127, 11.42], [9.047, 0.356, 5.315], [1.273, 0.52, 8.325], [5.052, 3.951, 6.469], [8.095, 9.594, 5.817], [8.754, 8.41, 8.381], [5.994, 5.129, 10.851], [3.746, 9.763, 10.521], [3.341, 2.38, 9.773], [2.573, 0.771, 5.785], [4.541, 2.48, 6.92], [5.128, 10.182, 5.95], [4.087, 0.843, 10.357], [0.605, 3.192, 12.234], [9.78, 10.306, 10.177], [6.032, 7.747, 13.298], [7.211, 4.89, 9.809], [9.035, 1.178, 9.74], [7.587, 2.598, 14.953], [1.303, 4.638, 11.799], [6.054, 5.659, 15.342], [2.347, 10.496, 7.221], [6.901, 3.305, 13.638], [4.578, 6.407, 7.7], [9.142, 2.84, 9.722], [2.406, 3.825, 9.523], [3.456, 5.763, 10.918], [7.6, 3.26, 10.029], [7.896, 7.128, 7.868], [5.435, 1.147, 6.632], [3.135, 2.264, 6.124], [9.962, 4.317, 6.912], [3.681, 3.554, 15.446], [4.354, 2.448, 8.526], [2.32, 7.533, 7.61], [6.473, 6.124, 5.941], [8.878, 5.3, 6.188], [1.109, 0.936, 5.104], [3.804, 8.769, 9.231], [0.96, 6.769, 8.085], [9.624, 3.639, 8.359], [4.681, 8.892, 6.835], [5.628, 5.337, 7.092], [1.952, 1.562, 9.292], [3.78, 10.468, 5.026], [10.266, 10.299, 11.724], [6.17, 2.555, 15.796], [0.606, 9.943, 9.336], [5.534, 5.153, 21.674], [6.789, 1.651, 23.255], [8.416, 3.546, 18.078], [5.416, 1.63, 19.515], [8.257, 5.155, 21.861], [5.535, 1.652, 21.673], [5.497, -0.098, 23.63], [3.415, 7.006, 17.88], [5.495, 6.908, 23.63], [1.529, 0.036, 19.826], [4.272, -0.132, 20.053], [9.915, 5.018, 17.848], [0.242, 3.404, 23.622], [9.373, 6.903, 22.148], [9.839, 8.616, 18.018], [9.925, 6.869, 19.973], [6.605, 3.1, 18.815], [2.799, -0.126, 18.233], [8.443, -0.334, 18.047], [6.791, 8.65, 23.255], [6.75, 0.16, 19.21], [3.009, 1.654, 21.87], [5.537, 8.648, 21.672], [9.371, 3.403, 22.147], [0.243, -0.097, 23.623], [7.366, 8.262, 18.667], [8.259, 8.652, 21.862], [4.398, 3.429, 20.032], [2.703, 7.22, 16.052], [4.121, 6.906, 22.16], [8.705, 6.062, 13.467], [7.938, 6.902, 23.678], [2.683, 3.404, 23.682], [7.475, 5.415, 18.798], [5.495, 3.406, 23.63], [1.491, 3.279, 19.69], [7.936, 3.403, 23.674], [1.534, 8.652, 23.255], [9.45, 3.456, 19.957], [0.241, 6.903, 23.623], [0.889, 7.548, 14.01], [8.62, 3.371, 15.965], [5.619, 5.013, 19.464], [5.675, 0.018, 13.458], [0.327, 1.666, 19.46], [0.285, 5.147, 21.666], [8.554, 6.787, 16.195], [1.535, 5.151, 23.254], [6.79, 5.153, 23.255], [4.701, 6.952, 19.901], [4.519, 8.854, 17.849], [1.458, 1.46, 17.76], [9.372, -0.096, 22.149], [3.007, 8.656, 21.87], [2.682, -0.096, 23.685], [3.007, 5.155, 21.868], [0.282, 1.651, 21.668], [7.938, -0.098, 23.677], [4.123, -0.096, 22.161], [9.523, -0.174, 19.98], [8.716, 6.862, 18.105], [0.444, 8.769, 19.647], [5.641, 8.846, 19.49], [4.123, 3.406, 22.158], [4.63, 5.355, 17.835], [7.459, 7.032, 14.491], [2.027, 5.745, 18.606], [0.284, 8.649, 21.668], [8.255, 1.652, 21.861], [1.536, 1.653, 23.254], [2.681, 6.904, 23.683], [0.516, 4.984, 19.586], [9.15, 1.649, 18.153], [1.412, 10.306, 13.792], [9.829, 6.949, 11.634], [3.023, 3.479, 17.776], [5.276, 4.119, 14.73], [8.243, 8.929, 14.266], [8.456, 5.793, 10.132], [2.15, 8.403, 18.722], [9.545, -0.187, 16.199], [7.109, -0.352, 16.41], [0.58, 1.436, 15.453], [3.761, 8.798, 13.86], [2.168, 8.591, 14.802], [6.209, 1.664, 11.692], [4.911, 0.388, 15.72], [4.239, 1.334, 17.934], [10.383, 5.427, 15.044], [4.613, 4.689, 13.05], [2.407, 9.955, 16.238]]}, "run_times": ["melt and quench of 2 cells with the learned potential PET-MAD, 64 runs (163 atoms): 2,571 to 5,003 s each on 4 vCPUs (AMD EPYC, Intel Xeon).", "r²SCAN relaxation, 128 runs (163 atoms): 130 to 856 s each on 16 vCPUs (AMD EPYC, Intel Xeon).", "HSE06 single point, 4 runs (163 atoms): 419 to 709 s each on 16 vCPUs (AMD EPYC, Intel Xeon)."]}